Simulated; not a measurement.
{"formula": "La5Ag4Zn", "space_group": "P4/mmm", "property": "orbital make-up of the electronic states", "method": {"name": "r²SCAN, with Löwdin's projections of the states", "program": "our DFT code", "known_error": "In our tests on 61 crystals, our DFT code and VASP agreed within 0.05 eV on a centre and 1 point on a share nine times in ten, but another choice of orbitals often changes a share by 10 to 60% of itself, and typically moves a centre by 0.1 eV, or by 0.3 for an early metal's d and 0.7 for a metal's p."}, "notes": ["Our DFT code projects the states on free atoms' orbitals, made orthogonal by Löwdin's method, and our own script averages over energy, so counts and shares are approximate.", "A shell's centre is the mean energy of the middle 80% of its filled states, over all its element's atoms, and its marks are the means around their 10% and 90% points. Its count includes its share of the bonds, so a formally empty shell has one too.", "In our tests against measurement (in arXiv:1505.05245 and arXiv:2007.11150), r²SCAN put the d states of Zn and Cd 1.6 to 3.2 eV too high.", "Energies are from the Fermi level, and states are counted down to −12 eV, or −17 for La 5d and Zn 3d. A shell may have gaps between its marks, so its centre is a mean and needn't be a level. Weight in a distant band can pull a mark far out, and the centre too.", "Densities of states are of both spins, and are converged to about 5%, except beside narrow peaks and in dips. Those at the Fermi level are averaged over about 0.1 eV, so beside a steep edge they take in its tail.", "The rest of the states lies in shells that aren't named, such as most elements' outer s, or in no orbital, as between the atoms. Most metals' empty p shells aren't projected on, so their neighbours' counts and shares take in part of that weight.", "The d shell of La is wide enough to take in part of the neighbours' states, so its weight in the filled states and at the Fermi level can be too high.", "The f shell of La is empty in the free atom, so its count is mixed in from other states, and its weight in the filled states and at the Fermi level depends much on the projection."], "structure": {"cell": {"a": 3.797, "c": 19.07}, "sites": [["La", "1a", 0, 0, 0], ["La", "2g", 0, 0, 0.2016], ["La", "2g", 0, 0, 0.4051], ["Ag", "2h", 0.5, 0.5, 0.1005], ["Ag", "2h", 0.5, 0.5, 0.3026], ["Zn", "1d", 0.5, 0.5, 0.5]], "relaxed_in": "r²SCAN", "starting_structure": "a calculated one from the Alexandria database"}, "values": {"filled_shells": {"La 5d": {"electrons_per_atom": 2.3, "centre_eV": -1.67, "lower_mark_eV": -4.8, "upper_mark_eV": -0.2}, "La 4f": {"electrons_per_atom": 0.1, "centre_eV": -1.36, "lower_mark_eV": -5.0, "upper_mark_eV": -0.1}, "Ag 4d": {"electrons_per_atom": 9.7, "centre_eV": -5.06, "lower_mark_eV": -5.3, "upper_mark_eV": -4.7}, "Zn 3d": {"electrons_per_atom": 9.9, "centre_eV": -7.15, "lower_mark_eV": -7.2, "upper_mark_eV": -7.1}}, "states_at_the_fermi_level_per_eV_per_atom": 0.77, "mean_states_per_eV_per_atom_in_ranges_from_the_fermi_level": {"−1.5 to 0 eV": 0.68, "−0.3 to 0 eV": 0.82, "0 to 0.3 eV": 1.1, "0 to 1.5 eV": 1.34}, "shares_at_the_fermi_level_percent": {"La 5d": 71, "La 4f": 7, "Ag 4d": 3, "the rest": 18}, "states_at_the_fermi_level_per_eV_per_atom_of_its_element": {"La 5d": 1.1, "La 4f": 0.11, "Ag 4d": 0.066, "Zn 3d": 0.02}}, "ground_state": {"method": "r²SCAN", "program": "our DFT code", "energy_above_hull_meV_per_atom": 5, "magnetic_order": "none"}, "notes_on_the_results": {"notes": ["Within 1.5 eV of the Fermi level the density of states, per eV and atom and averaged over about 0.1 eV, is highest (2.96) at the upper end of that range. Within 1.5 eV of the Fermi level it is lowest (0.29) at the lower end of that range."]}, "run_times": {"this_property": ["Our DFT code, r²SCAN single point with density of states (10 atoms, 243 k-points, 1,156-point k-mesh for the density of states): 21 s on 16 vCPUs (AMD EPYC)."]}}